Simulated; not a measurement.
{"formula": "La2HfN2Te2", "space_group": "I4/mmm", "property": "orbital make-up of the electronic states", "method": {"name": "r²SCAN, with Löwdin's projections of the states", "program": "our DFT code", "known_error": "In our tests on 61 crystals, our DFT code and VASP agreed within 0.05 eV on a centre and 1 point on a share nine times in ten, but another choice of orbitals often changes a share by 10 to 60% of itself, and typically moves a centre by 0.1 eV, or by 0.3 for an early metal's d and 0.7 for a metal's p."}, "notes": ["Our DFT code projects the states on free atoms' orbitals, made orthogonal by Löwdin's method, and our own script averages over energy, so counts and shares are approximate.", "A shell's centre is the mean energy of the middle 80% of its filled states, over all its element's atoms, and its marks are the means around their 10% and 90% points. Its count includes its share of the bonds, so a formally empty shell has one too.", "What a shell has below the lowest energy that is counted, as in the 2s bands of N, O and F, is left out, so its count can be short.", "Energies are from the valence-band top, and states are counted down to −12 eV, or −17 for Te 5s. A shell may have gaps between its marks, so its centre is a mean and needn't be a level. Weight in a distant band can pull a mark far out, and the centre too.", "The shares of the highest filled and the lowest empty state are means over any states that are degenerate with them. Those within 0.3 eV can differ, since a flatter band nearby can outweigh that state.", "The rest of the states lies in shells that aren't named, such as most elements' outer s, or in no orbital, as between the atoms. Most metals' empty p shells aren't projected on, so their neighbours' counts and shares take in part of that weight.", "The d shell of La is wide enough to take in part of the neighbours' states, so its weight in the filled states can be too high.", "The f shell of La is empty in the free atom, so its count is mixed in from other states, and its weight in the filled states depends much on the projection.", "r²SCAN puts the empty f levels of La too low, so their share of the lowest empty states can be too high.", "These states are calculated without spin–orbit coupling, which would split Hf 5d and Te 5p.", "The remaining notes are on the crystal's structure and ground state.", "With spin–orbit coupling a gap in r²SCAN is usually too narrow, so it needn't be nearer the real one than the gap without."], "caution": "The crystal's structure or ground state is in some doubt; see the notes after the results.", "structure": {"cell": {"a": 4.319, "c": 17.189}, "sites": [["La", "4e", 0, 0, 0.3997], ["Hf", "2a", 0, 0, 0], ["N", "4c", 0, 0.5, 0], ["Te", "4e", 0, 0, 0.1747]], "relaxed_in": "r²SCAN", "starting_structure": "a calculated one from the Alexandria database"}, "values": {"filled_shells": {"La 5d": {"electrons_per_atom": 1.6, "centre_eV": -2.86, "lower_mark_eV": -7.4, "upper_mark_eV": -1.5}, "La 4f": {"electrons_per_atom": 0.2, "centre_eV": -1.81, "lower_mark_eV": -3.7, "upper_mark_eV": -0.8}, "Hf 5d": {"electrons_per_atom": 2.1, "centre_eV": -3.24, "lower_mark_eV": -5.4, "upper_mark_eV": -1.7}, "N 2p": {"electrons_per_atom": 4.1, "centre_eV": -2.71, "lower_mark_eV": -4.3, "upper_mark_eV": -1.0}, "Te 5s": {"electrons_per_atom": 1.7, "centre_eV": -10.65, "lower_mark_eV": -11.0, "upper_mark_eV": -9.1}, "Te 5p": {"electrons_per_atom": 4.5, "centre_eV": -2.21, "lower_mark_eV": -3.7, "upper_mark_eV": -0.9}}, "shares_within_0.3_eV_of_the_valence_band_top_percent": {"Te 5p": 52, "N 2p": 38, "La 4f": 3, "Hf 5d": 3, "La 5d": 1, "the rest": 3}, "shares_within_0.3_eV_of_the_conduction_band_bottom_percent": {"Hf 5d": 53, "La 5d": 32, "La 4f": 10, "N 2p": 4, "the rest": 1}, "shares_of_the_highest_filled_state_percent": {"Te 5p": 63, "N 2p": 32, "La 4f": 2, "Te 5s": 1, "the rest": 2}, "shares_of_the_lowest_empty_state_percent": {"Hf 5d": 58, "La 5d": 34, "La 4f": 8, "the rest": 1}}, "ground_state": {"method": "r²SCAN", "program": "our DFT code", "energy_above_hull_meV_per_atom": 73, "magnetic_order": "none"}, "notes_on_the_results": {"notes": ["The remaining notes are on the crystal's structure and ground state.", "Without spin–orbit coupling, a narrow gap in r²SCAN of a compound of Sb, Te, Hg or Tl can be too wide as well as too narrow."]}, "run_times": {"this_property": ["Our DFT code, r²SCAN single point with density of states (7 atoms, 7×7×7 k-mesh, 13×13×13 k-mesh for the density of states): 16 s on 16 vCPUs (AMD EPYC)."]}}